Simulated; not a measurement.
{"formula": "CdGaPS", "space_group": "R3m", "property": "relaxed structure and formation energy", "method": {"name": "r²SCAN", "program": "dft", "known_error": "On compounds other than oxides and halides in our tests, it missed measured formation enthalpies by 0.06 eV per atom and volumes by 1.6% on average. Its competing phases and elements may have used one too. Put on one zero, their energies agreed within 0.13 meV per atom in nine of ten, but about one magnetic run in fifty ended in another state."}, "notes": ["A learned potential took the relaxation's first steps, and DFT finished it. No distortion of lower symmetry was looked for, except any that an order of spins or orbitals brings, so the crystal may be unstable against one.", "The hull is built from a list of measured and predicted phases of these elements, in the same method. Most of those were relaxed by a learned potential and then loosely by DFT, which in a few left the potential's cell as it was.", "Our list of phases has no other structure of this formula, so none was compared.", "The gap in r²SCAN is typically 20 to 30% too narrow, by our tests."], "structure": {"cell": {"a": 3.949, "c": 19.997}, "sites": [["Cd", "3a", 0, 0, 0], ["Ga", "3a", 0, 0, 0.4949], ["P", "3a", 0, 0, 0.1261], ["S", "3a", 0, 0, 0.6112]], "relaxed_in": "r²SCAN", "before_relaxation": {"source": "a calculated one, made by putting other elements into a structure from the Materials Project or the Crystallography Open Database and relaxing it with the learned potential PET-OMat", "space_group": "R3m", "cell": {"a": 3.996, "c": 20.145}, "sites": [["Cd", "3a", 0, 0, 0], ["Ga", "3a", 0, 0, 0.4951], ["P", "3a", 0, 0, 0.1263], ["S", "3a", 0, 0, 0.6118]]}}, "values": {"formation_energy_eV_per_atom": -0.628, "energy_above_hull_meV_per_atom": 39, "cohesive_energy_eV_per_atom": 3.19, "band_gap_eV": 1.68, "gap_is_direct": true, "least_direct_gap_eV": 1.68, "density_g_per_cm3": 4.52, "volume_Å3_per_atom": 22.5, "magnetic_order": "none", "dimensions_of_bonding": 3, "is_polar": true, "nearest_neighbours_Å": {"Ga–S": 2.33, "Ga–P": 2.39, "Cd–P": 2.52}, "neighbours": {"Cd": "1 P at 2.52 Å and 3 S at 2.54 Å [CdPS₃ tetrahedron, angles 102 to 116°]", "Ga": "1 S at 2.33 Å and 3 P at 2.39 Å [GaSP₃ tetrahedron]", "P": "3 Ga at 2.39 Å and 1 Cd at 2.52 Å", "S": "1 Ga at 2.33 Å and 3 Cd at 2.54 Å"}, "shortest_distances_of_other_pairs_Å": {"Cd–Cd": 3.95, "Ga–Ga": 3.95, "Cd–Ga": 3.95}, "lowest_mixture_of_other_formulas": [{"formula": "CdS", "space_group": "P6_3mc", "share_of_atoms": 0.5, "formation_energy_eV_per_atom": -0.81, "structure_is_from": "the Materials Project"}, {"formula": "GaP", "space_group": "F-43m", "share_of_atoms": 0.5, "formation_energy_eV_per_atom": -0.526, "structure_is_from": "the Materials Project"}], "energy_above_that_mixture_meV_per_atom": 39}, "notes_on_the_results": {"notes": ["Through its 1 P and 3 S, Cd shares corners with 6 Cd (Cd–S–Cd 102°) and 6 Ga. Through its 3 P and 1 S, Ga shares corners with 6 Cd and 6 Ga (Ga–P–Ga 112°).", "The formation energy is relative to hcp Cd, α-Ga, black P (measured enthalpies usually start from red P or else from white P, which lies higher) and orthorhombic S₈.", "No moments survive from a start with parallel spins.", "The band gap is direct, at Γ."]}, "run_times": {"relaxation_and_ground_state": ["The learned potential PET-MAD, first guess at the structure, which DFT may not use (4 atoms): 9 s on 4 vCPUs (AMD EPYC).", "r²SCAN single point, 2 runs (4 atoms): 6 s (108 k-points, spin-polarised) and 8 s (500 k-points) on 4 vCPUs (Intel Xeon).", "r²SCAN relaxation (4 atoms, 108 k-points, 5 steps): 8 s on 4 vCPUs (Intel Xeon).", "r²SCAN single point with band energies, 2 runs (4 atoms, 108 k-points): 7 s (bands at 3 k-points) and 11 s (bands at 88 k-points) on 4 vCPUs (Intel Xeon).", "Together these used 3.3 vCPU-minutes."]}}